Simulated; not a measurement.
{"formula": "Ti5InGa2", "space_group": "I4/mcm", "property": "a calculation that gave no result", "of": {"calculation": "magnetocrystalline anisotropy", "settings": {"functional": "r2SCAN", "self-consistent": false}}, "method": {"name": "magnetocrystalline anisotropy, for the crystal as relaxed in r²SCAN", "program": "dft"}, "notes": ["The remaining notes are on the crystal's structure and ground state.", "r²SCAN can give a metal moments that are too large, or that the real one lacks, and can choose the wrong order."], "structure": {"cell": {"a": 6.932, "c": 11.63}, "sites": [["Ti", "4c", 0, 0, 0], ["Ti", "16l", 0.16, 0.66, 0.1501], ["In", "4a", 0, 0, 0.25], ["Ga", "8h", 0.3612, 0.8612, 0]], "relaxed_in": "r²SCAN", "starting_structure": "a calculated one from the Alexandria database"}, "ground_state": {"method": "r²SCAN", "program": "dft", "energy_above_hull_meV_per_atom": 66, "magnetic_order": "antiferromagnetic"}, "notes_on_the_results": {"notes": ["The anisotropy is not settled, since the spins' response to spin–orbit coupling could not be solved."]}, "run_times": {"this_calculation": ["r²SCAN single point with force-theorem magnetic anisotropy, stopped by an error (16 atoms, 128 k-points, spin-polarised): 1.9 min on 16 vCPUs (Intel Xeon)."]}}